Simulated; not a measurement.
{"formula": "LaAuO", "space_group": "P4/nmm", "property": "point defect", "of": {"defect": "F on O's site"}, "method": {"name": "r²SCAN supercell at one k-point, searched from several starting structures in PBEsol, relaxed in VASP, given its energies by single points in our DFT code, corrected for its size, and set against HSE06's band edges", "program": "VASP 6.6.1 for the supercells' structures, with our DFT code for their energies, our DFT code for the band edges and the permittivity, and pydefect 0.10.1 for the correction", "known_error": "Twenty donors' levels were 0.15 eV from measured ones on average, but the seven deeper than 0.1 eV were 0.4 off and the worst 1.4; formation energies were 0.5 eV off for Schottky and Frenkel pairs, nearly all in halides, and a like calculation of neutral oxygen vacancies was 0.8 eV off. All those tests but the oxygen vacancies' had VASP's energies for the supercells, and not our DFT code's. The cells weren't relaxed again in our DFT code, which would usually change the energies only slightly."}, "notes": ["Charges from +1 to −1 were calculated, in a supercell of 48 atoms whose images lie 11.1 Å apart. There, at one mean-value k-point, away from Γ, VASP relaxed ten defect structures with PBEsol, and then, with r²SCAN, the best at each charge that the defect held. A relaxation stops, often at its first step in the second functional, once it is predicted to gain under 4 meV more in the first or 8 meV in the second, and that gain is counted. One that runs out of steps may have up to 50 meV left. The size correction (after Kumagai and Oba) uses a static permittivity of 19 to 27 by axis.", "F₂ and O₂ are taken as no richer than at 1000 K and 1 bar, and all else is at 0 K.", "Only the nearest neighbours are listed, so longer bonds may be left out."], "caution": "Some of these results are doubtful; see the notes after them.", "values": {"host_band_gap_eV": 0.38, "stable_charges": [1, 0], "further_charges_may_be_stable": true, "transition_levels": [{"charges": "+1/0", "above_valence_band_eV": 0.37, "below_conduction_band_eV": 0.01, "kind": "shallow donor"}], "formation_energy_with_fermi_level_at_valence_band_top_eV": {"+1": -0.58, "0": -0.21}, "formation_energy_with_fermi_level_in_mid_gap_eV": -0.39, "growth_for_these_energies": {"favours_the_defect": "most", "chemical_potentials_from_elements_at_0_K_eV": {"F": -5.71, "O": -5.01}, "in_equilibrium_with": ["solid LaAu₂ from the Materials Project", "solid LaOF from the Materials Project"]}}, "structure": {"origin_choice": 2, "cell": {"a": 4.05, "c": 7.562}, "sites": [["La", "2c", 0.25, 0.25, 0.1633], ["Au", "2c", 0.25, 0.25, 0.587], ["O", "2a", 0.75, 0.25, 0]], "relaxed_in": "r²SCAN", "starting_structure": "a calculated one, made by putting other elements into a structure from the Materials Project or the Crystallography Open Database and relaxing it with the learned potential PET-OMat"}, "ground_state": {"method": "r²SCAN", "program": "our DFT code", "energy_above_hull_meV_per_atom": 0, "magnetic_order": "none"}, "notes_on_the_results": {"notes": ["The perfect crystal gains by a distortion that a defect or a carrier set off in another calculation, so it is probably unstable at 0 K, and these numbers are for the undistorted form.", "Its formation energy is below zero at every Fermi level, so either the crystal takes up this defect in bulk, or a competing phase that would limit it isn't listed.", "Aligned by the mean electrostatic potential, HSE06's valence-band top lies 0.01 eV below r²SCAN's, and its conduction-band bottom 0.12 eV below r²SCAN's, whose gap is 0.49 eV with the supercell's settings. These values leave out spin–orbit coupling, which narrows the ground state's gap by 0.04 eV. Unless it is said below, a deep level stays put while those edges move, so its depth changes by that edge's shift.", "The formation energies and levels are from single points in our DFT code with r²SCAN, at the same k-point, on the structures that VASP relaxed: the perfect cell's and the defect's at a charge of +1. The elements' energies are our DFT code's too, as the chemical potentials are. The structures, the spins, the orbitals that decide which states count and the band masses are VASP's. So are r²SCAN's own gap and band edges above.", "The level (+1/0) is shallow: no deeper state of its electron was found by a search that began in PBEsol, and a hydrogen-like model with a calculated band mass of 0.38 free-electron masses binds it by under 0.01 eV.", "At a charge of +1, it has 4 La at 2.49 Å and 4 O at 2.81 Å, where O had 4 La at 2.37 Å and 4 O at 2.86 Å.", "Much of the conduction-band bottom lies on La, whose 4f levels r²SCAN misplaces, so the defect's levels are less sure than usual. At a charge of −1 the extra electrons spread widely from each of the search's usual starting structures that settled in PBEsol, whose conduction band lies too low. So four distorted starting structures were relaxed again at a k-point where that band lies 0.60 eV higher. None gave a settled structure with those electrons localised in the gap. A DX centre isn't ruled out.", "The remaining notes are on the crystal's structure and ground state.", "In r²SCAN, a gap as narrow as this crystal's is often half the real one, or less."]}, "run_times": {"this_property": ["Our DFT code, r²SCAN single point (6 atoms, 64 k-points): 5 s on 4 vCPUs (Intel Xeon 6975P-C).", "Our DFT code, HSE06 single point with band energies (6 atoms, 128 k-points, bands at 3 k-points): 47 s on 16 vCPUs (AMD EPYC).", "Our DFT code, r²SCAN single point with band energies (6 atoms, 144 k-points, bands at 4 k-points): 7 s on 4 vCPUs (AMD EPYC).", "Our DFT code, r²SCAN DFPT Γ-point phonons, permittivity and Born charges with their ground state (6 atoms, 192 k-points, 1,183-point k-mesh for the density and further k-points of its own for the field's response): 78 s on 4 vCPUs (Intel Xeon 6975P-C).", "pydefect, finite-size charge corrections, 9 runs: 2 to 3 s each on 4 vCPUs, summing to 21 s.", "Our DFT code, r²SCAN single point, 2 runs (48 atoms, 1 k-point): 70 s (charged cell) and 87 s on 4 vCPUs (Intel Xeon).", "Its runs, timed or not, include those on the perfect crystal, and any on an element, but not those behind its hull of competing phases."]}}